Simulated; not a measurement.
{"formula": "GaSe2", "space_group": "P1", "property": "point defect", "of": {"defect": "N on Se's site", "site": ["Se", "1a", 0.4973, 0.8919, 0.2387]}, "method": {"name": "r²SCAN+rVV10 supercell at one k-point, searched from several starting structures in PBEsol, corrected for its size, and set against HSE06's band edges", "program": "VASP 6.6.1, with our DFT code for the band edges and the permittivity, and pydefect 0.10.1 for the correction", "known_error": "Twenty-four acceptors' levels were 0.26 eV from measured ones on average, and mostly too deep; formation energies were 0.5 eV off for Schottky and Frenkel pairs, nearly all in halides, and a like calculation of neutral oxygen vacancies was 0.8 eV off."}, "notes": ["Only the nearest neighbours are listed, so longer bonds may be left out."], "caution": "Some of these results are doubtful; see the notes after them.", "values": {"host_band_gap_eV": 1.6, "stable_charges": [0, -1], "further_charges_may_be_stable": true, "transition_levels": [{"charges": "0/-1", "above_valence_band_eV": null, "below_conduction_band_eV": null}], "formation_energy_with_fermi_level_at_valence_band_top_eV": {"0": null, "-1": 3.36}, "formation_energy_with_fermi_level_in_mid_gap_eV": 2.56, "growth_for_these_energies": {"favours_the_defect": "most", "chemical_potentials_from_elements_at_0_K_eV": {"N": -1.03, "Se": 0.0}, "in_equilibrium_with": ["the phases into which the crystal would decompose, in its place", "N₂ gas at 1000 K and 1 bar", "elemental Se"]}, "unpaired_electrons": {"0": 1, "-1": 0}}, "structure": {"cell": {"a": 3.849, "b": 6.041, "c": 6.901, "alpha": 69.54, "beta": 87.06, "gamma": 81.91}, "sites": [["Ga", "1a", 0, 0, 0], ["Ga", "1a", 0.324, 0.582, 0.739], ["Se", "1a", 0.1234, 0.9949, 0.6667], ["Se", "1a", 0.4014, 0.4863, 0.4292], ["Se", "1a", 0.4973, 0.8919, 0.2387], ["Se", "1a", 0.8427, 0.4184, 0.9709]], "relaxed_in": "r²SCAN+rVV10", "starting_structure": "a calculated one from the Alexandria database"}, "ground_state": {"method": "r²SCAN+rVV10", "program": "our DFT code", "energy_above_hull_meV_per_atom": 82, "magnetic_order": "none"}, "notes_on_the_results": {"notes": ["Charges from +1 to −1 were calculated, in a supercell of 48 atoms whose images lie 10.6 Å apart. There, at one mean-value k-point, away from Γ, VASP relaxed ten defect structures with PBEsol, and then, with r²SCAN+rVV10, the best at each charge that the defect held. A relaxation stops, often at its first step in the second functional, once it is predicted to gain under 4 meV more in the first or 8 meV in the second, and that gain is counted. One that runs out of steps may have up to 50 meV left. The size correction (after Kumagai and Oba) uses a static permittivity of 8.3 to 17.6 by axis. Of three sites it is on the one that is lowest at a charge of −1, by 0.08 and 1.06 eV in PBEsol. Its other charges were started only there, and on another site its levels may differ. Of the four sites that Se has, only three were calculated.", "Aligned by the mean electrostatic potential, HSE06's valence-band top lies 0.31 eV below r²SCAN+rVV10's, and its conduction-band bottom 0.25 eV above r²SCAN+rVV10's, whose gap is 1.04 eV with the supercell's settings. Unless it is said below, a deep level stays put while those edges move, so its depth changes by that edge's shift.", "At a charge of 0 the hole has a wide orbital made of the band's own states, so that hole's energy is counted from the valence-band top, and moves with it from r²SCAN to HSE06. It isn't clear whether one of its orbitals shifts with a band edge from r²SCAN to HSE06, which leaves its acceptor level (between 0.17 and 0.48 eV above the valence-band top) unsettled.", "At a charge of −1, it has 1 Se at 1.87 Å and 2 Ga at 1.92 Å, where Se had 1 Se at 2.41 Å and 2 Ga at 2.45 to 2.48 Å, and lies 0.5 Å off the site. At a charge of 0, with one unpaired electron and 50% of the atoms' spin on two Se, it has 1 Se at 1.84 Å and 2 Ga at 1.93 Å, where Se had 1 Se at 2.41 Å and 2 Ga at 2.45 to 2.48 Å, and lies 0.5 Å off the site, and one Se atom has moved 0.7 Å towards the defect's site.", "These energies put the crystal 82 meV per atom above its competing phases of other formulas, so it is taken as level with them, which narrows the chemical potentials' range or fixes them.", "At a charge of 0 the defect can capture an electron from the conduction-band bottom, which frees 1.43 eV. Its luminescence isn't settled, since its level (0/−1) turns on whether one of its orbitals moves with a band edge, which is in doubt, so these numbers are only for information. The atoms then move, by 3.4 amu^½ Å in mass-weighted distance, and give 0.26 eV to phonons, so the emission peaks at 1.17 eV. Of that relaxation, 0.06 eV is the correction for the cell's size, mostly for the ions' polarisation beyond it. The motion and its forces are only those within the cell. By the forces that set off that motion, the phonons' mean energy is 40 meV, and so the Huang–Rhys factor is 6.5. That makes the band 0.24 eV wide at half its height in the cold, and 0.30 eV at 300 K. The two states' parabolas cross 1.3 eV up, which is the classical barrier to capture without light. Any error in HSE06's gap passes into these energies.", "These numbers aren't settled, and are only for information. With the Fermi level at the valence-band top, the formation energy came out at 3.19 eV at a charge of 0. Counted from the valence-band top, the runs put the level (0/−1) at 0.17 eV.", "N₂ is taken as no richer than at 1000 K and 1 bar, and all else is at 0 K. No growth is in equilibrium with so unstable a crystal. Its own atoms' chemical potentials are on average 0.08 eV higher than those that are used, and one element's may be many times that, which would shift the formation energies, but not the levels.", "The remaining notes are on the crystal's structure and ground state.", "At its size, the gap in r²SCAN+rVV10 is typically 20 to 40% too narrow, by our tests, and can be under half the real one."]}, "run_times": {"this_property": ["Our DFT code, r²SCAN single point, 2 runs (6 atoms): 13 s (72 k-points) and 30 s (280 k-points) on 4 vCPUs (AMD EPYC).", "Our DFT code, r²SCAN single point with band energies, 3 runs (6 atoms, 72 k-points): from 17 s (bands at 75 k-points) to 27 s (bands at 216 k-points) on 4 vCPUs (AMD EPYC), summing to 66 s.", "Our DFT code, HSE06 single point with band energies (6 atoms, 112 k-points, bands at 4 k-points): 2.2 min on 16 vCPUs (AMD EPYC).", "Our DFT code, r²SCAN single point with band energies (6 atoms, 144 k-points, bands at 4 k-points): 24 s on 4 vCPUs (Intel Xeon).", "Our DFT code, r²SCAN DFPT Γ-point phonons, permittivity and Born charges with their ground state (6 atoms, 160 k-points, 576-point k-mesh for the density and further k-points of its own for the field's response): 1.9 min on 16 vCPUs (AMD EPYC).", "pydefect, finite-size charge corrections, 11 runs: 2 s each on 4 vCPUs (AMD EPYC), summing to 22 s.", "Its runs, timed or not, include those on the perfect crystal, and any on an element, but not those behind its hull of competing phases."]}}